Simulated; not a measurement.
{"formula": "CaNiH3BP2O10", "space_group": "C2/c", "property": "refractive index and optical absorption", "method": {"name": "r²SCAN+U by independent particles, moved to HSE06's gap, without excitons, local fields, phonons or spin–orbit coupling", "program": "dft", "known_error": "We have no test on magnets, and in our tests on 54 other crystals with direct gaps over 1.2 eV, it missed the refractive index measured below the gap by 3% on average."}, "notes": ["In a magnet one shift for all transitions is crude, and those within an ion's own shell, which colour many such crystals, are missing.", "The onsets share the error of HSE06's gap. In our tests on 44 magnetic insulators of 3d metals, HSE06 missed the measured gap, mostly an edge of absorption, by 0.7 eV on average, and was usually too wide.", "Coordinates of k are in the reciprocal axes of the conventional cell.", "The remaining notes are on the crystal's structure and ground state.", "In our tests on oxides of divalent Mn or Ni, the gap in r²SCAN with a U was mostly too narrow, by up to 1.8 eV.", "r²SCAN+U can choose the wrong magnetic order, or give one to a crystal that really has none."], "values": {"refractive_index_at_long_wavelengths": 1.64, "electronic_permittivity": 2.69, "refractive_index_at_589_nm": 1.65, "refractive_index_at_589_nm_by_polarisation": {"at 47° from c": 1.63, "along b": 1.65, "at 20° from a": 1.67}, "birefringence_at_long_wavelengths": 0.043, "birefringence_at_589_nm": 0.044, "abbe_number": 77, "onset_of_direct_absorption_at_1_per_μm_eV": 6.35, "onset_above_band_gap_eV": 0.04, "onset_of_direct_absorption_at_10_per_μm_eV": 6.4, "direct_absorption_at_589_nm_per_μm": 0, "efficiency_of_an_ideal_solar_cell_0.5_μm_thick_by_direct_absorption_percent": 0.0}, "structure": {"cell": {"a": 10.275, "b": 8.308, "c": 9.156, "beta": 116.02}, "sites": [["Ca", "4e", 0, 0.1262, 0.25], ["Ni", "4c", 0.25, 0.25, 0], ["H", "4d", 0.25, 0.25, 0.5], ["H", "8f", 0.0149, 0.3253, 0.5828], ["B", "4e", 0, 0.5254, 0.25], ["P", "8f", 0.2168, 0.0664, 0.673], ["O", "8f", 0.0589, 0.3831, 0.8998], ["O", "8f", 0.1153, 0.4124, 0.2558], ["O", "8f", 0.1573, 0.1902, 0.5291], ["O", "8f", 0.1625, 0.1039, 0.7985], ["O", "8f", 0.1645, 0.1032, 0.1134]], "relaxed_in": "r²SCAN+U (U = 2.4 eV on Ni)", "starting_structure": "a measured one from the Crystallography Open Database"}, "ground_state": {"method": "r²SCAN+U", "program": "dft", "energy_above_hull_meV_per_atom": 0, "magnetic_order": "antiferromagnetic"}, "notes_on_the_results": {"notes": ["Every transition is moved up by 1.25 eV, which makes the least direct gap 6.35 eV, as in HSE06. The band gap in HSE06 is 6.32 eV, and without phonons nothing is absorbed between the two.", "The transition across r²SCAN+U's least direct gap, at a point near k = (0.03, 0.67, −0.08), is weak: its Kane energy 2|p|²/m is 0.09 eV, as a mean over polarisations. No transition at that point up to 3.0 eV higher has a mean Kane energy of 1 eV. But absorption is strong just above that gap, so the transition across the least direct gap doesn't describe the edge.", "Some polarisation reaches 1 per μm at 6.35 eV, and at 6.43 eV all of them do, a spread of 0.08 eV. The first polarisation lies at 16° from c and the last nearly perpendicular to the bc plane, 80° apart.", "Up to 13 eV, the mean ε₂, smoothed, has peaks of 0.63 at 6.5 eV, 0.45 at 7.8 eV and 3.1 at 11.8 eV."]}, "run_times": {"this_property": ["HSE06 single point with band energies (36 atoms, 16 k-points, bands at 6 k-points, spin-polarised): 84 s on 16 vCPUs (AMD EPYC).", "r²SCAN+U single point with independent-particle optics, 2 runs (36 atoms, 128 k-points, spin-polarised): 2.6 min (1 k-point for the optics, 79 empty bands) and 29 min (107 empty bands) on 16 vCPUs (AMD EPYC).", "Together these used 8.8 vCPU-hours."]}}